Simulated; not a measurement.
{"series": "Core levels after adsorption of compounds of Zr on amorphous SiO₂ with 4.1 OH per nm²", "what_changes": "the ligands", "about": "These values are gathered from the members' own records, and the series may have further members that aren't given here. A pair of members is compared in the methods that have both. The methods disagree on it if two put it in opposite orders, each by more than any stated margin, and it's otherwise too close to tell if one is within that margin. Signs are counted likewise. A percentage is null where the mean size is within the margin. Agreement between methods doesn't show that they're right.", "quantities": [{"quantity": "Zr 3d5/2 binding energy from the clean face's vacuum level, in eV", "methods_and_checks": ["Plane-wave PAW DFT in VASP 6.6.1, as the difference of total energies with and without a core hole, corrected on a surface for the hole's periodic images. Each functional takes the same structure, which r²SCAN+rVV10 in our DFT code relaxed, mostly from a learned potential's proposal. Each element's binding energies are tied to one measured line, so the functionals' agreement on their size shows little, and it's their changes between members that test them. The runs have a frozen core, and on our test molecules r²SCAN's 2p shifts of Al, Si, P and S were on average 6 to 7% larger than all-electron PySCF's, by up to 0.6 eV, and some metals' were off by as large a share or more. A small shift whose initial- and final-state parts nearly cancel can be off by a larger one. A member with unlike atoms of an element gives the sort that its note names. Unless the quantity names an element, that atom can be of another element from one member to the next, as the one that binds comes first. Outside metals each face has its own zero, its vacuum level, so a change of binding energy between faces includes that of their potentials, and spectra wouldn't show it as it stands. Members can differ in their site and coverage, and their own records have the known errors."], "members": [{"member": "ZrCl4", "note": "3d5/2 of Zr in ZrCl4, bonded to 4 Cl, and to 2 O of the surface; its sort is unchecked against measurements", "r²SCAN": 188.18, "HSE06": 188.2, "PBEsol": 187.71}, {"member": "Zr(NMe2)4", "note": "3d5/2 of Zr in Zr(NMe2)4 (which has no bond to the surface), bonded to 4 N; its sort is unchecked against measurements", "r²SCAN": 185.92, "HSE06": 185.94, "PBEsol": 185.61}, {"member": "ZrCp(NMe2)3", "note": "3d5/2 of Zr in ZrCp(NMe2)3 (which has no bond to the surface), bonded to 3 N and 5 C; its sort is unchecked against measurements", "r²SCAN": 186.33, "HSE06": 186.27, "PBEsol": 186.02}, {"member": "Zr(NEtMe)4", "note": "3d5/2 of Zr in Zr(NEtMe)4 (which has no bond to the surface), bonded to 4 N; its own record has a doubt; its sort is unchecked against measurements", "r²SCAN": 186.0, "HSE06": 186.02, "PBEsol": 185.69}], "agreement": {"margin": 0.1, "all methods": {"on_each_member's_sign": {"agree": 4, "disagree": 0}, "on_each_pair's_order": {"agree": 5, "disagree": 0, "too_close_to_tell": 1}}, "HSE06 against r²SCAN": {"on_each_member's_sign": {"agree": 4, "disagree": 0}, "on_each_pair's_order": {"agree": 5, "disagree": 0, "too_close_to_tell": 1}, "mean_difference": 0.0, "mean_absolute_difference_as_percent_of_the_mean_size": 0.0, "mean_absolute_difference_in_changes_between_members_as_percent_of_their_mean_size": 3.4}, "PBEsol against r²SCAN": {"on_each_member's_sign": {"agree": 4, "disagree": 0}, "on_each_pair's_order": {"agree": 5, "disagree": 0, "too_close_to_tell": 1}, "mean_difference": -0.35, "mean_absolute_difference_as_percent_of_the_mean_size": 0.2, "mean_absolute_difference_in_changes_between_members_as_percent_of_their_mean_size": 6.8}}}, {"quantity": "shift of the named atom's line from the free molecule's, in eV", "methods_and_checks": ["Plane-wave PAW DFT in VASP 6.6.1, as the difference of total energies with and without a core hole, corrected on a surface for the hole's periodic images. Each functional takes the same structure, which r²SCAN+rVV10 in our DFT code relaxed, mostly from a learned potential's proposal. Each element's binding energies are tied to one measured line, so the functionals' agreement on their size shows little, and it's their changes between members that test them. The runs have a frozen core, and on our test molecules r²SCAN's 2p shifts of Al, Si, P and S were on average 6 to 7% larger than all-electron PySCF's, by up to 0.6 eV, and some metals' were off by as large a share or more. A small shift whose initial- and final-state parts nearly cancel can be off by a larger one. A member with unlike atoms of an element gives the sort that its note names. Unless the quantity names an element, that atom can be of another element from one member to the next, as the one that binds comes first. Outside metals each face has its own zero, its vacuum level, so a change of binding energy between faces includes that of their potentials, and spectra wouldn't show it as it stands. Members can differ in their site and coverage, and their own records have the known errors."], "members": [{"member": "ZrCl4", "note": "3d5/2 of Zr in ZrCl4, bonded to 4 Cl, and to 2 O of the surface; counted from free ZrCl4's Zr bonded to 4 Cl; its sort is unchecked against measurements", "r²SCAN": -1.17, "HSE06": -1.16, "PBEsol": -1.25}, {"member": "Zr(NMe2)4", "note": "3d5/2 of Zr in Zr(NMe2)4 (which has no bond to the surface), bonded to 4 N; counted from free Zr(NMe2)4's Zr bonded to 4 N; its sort is unchecked against measurements", "r²SCAN": 0.71, "HSE06": 0.72, "PBEsol": 0.68}, {"member": "ZrCp(NMe2)3", "note": "3d5/2 of Zr in ZrCp(NMe2)3 (which has no bond to the surface), bonded to 3 N and 5 C; counted from free ZrCp(NMe2)3's Zr bonded to 3 N and 5 C; its sort is unchecked against measurements", "r²SCAN": 0.87, "HSE06": 0.87, "PBEsol": 0.83}, {"member": "Zr(NEtMe)4", "note": "3d5/2 of Zr in Zr(NEtMe)4 (which has no bond to the surface), bonded to 4 N; counted from free Zr(NEtMe)4's Zr bonded to 4 N; its own record has a doubt; its sort is unchecked against measurements", "r²SCAN": 0.85, "HSE06": 0.87, "PBEsol": 0.82}], "agreement": {"margin": 0.1, "all methods": {"on_each_member's_sign": {"agree": 4, "disagree": 0}, "on_each_pair's_order": {"agree": 5, "disagree": 0, "too_close_to_tell": 1}}, "HSE06 against r²SCAN": {"on_each_member's_sign": {"agree": 4, "disagree": 0}, "on_each_pair's_order": {"agree": 5, "disagree": 0, "too_close_to_tell": 1}, "mean_difference": 0.01, "mean_absolute_difference_as_percent_of_the_mean_size": 1.1, "mean_absolute_difference_in_changes_between_members_as_percent_of_their_mean_size": 1.0}, "PBEsol against r²SCAN": {"on_each_member's_sign": {"agree": 4, "disagree": 0}, "on_each_pair's_order": {"agree": 5, "disagree": 0, "too_close_to_tell": 1}, "mean_difference": -0.045, "mean_absolute_difference_as_percent_of_the_mean_size": 5.0, "mean_absolute_difference_in_changes_between_members_as_percent_of_their_mean_size": 2.6}}}, {"quantity": "N 1s binding energy from the clean face's vacuum level, in eV", "methods_and_checks": ["Plane-wave PAW DFT in VASP 6.6.1, as the difference of total energies with and without a core hole, corrected on a surface for the hole's periodic images. Each functional takes the same structure, which r²SCAN+rVV10 in our DFT code relaxed, mostly from a learned potential's proposal. Each element's binding energies are tied to one measured line, so the functionals' agreement on their size shows little, and it's their changes between members that test them. The runs have a frozen core, and on our test molecules r²SCAN's 2p shifts of Al, Si, P and S were on average 6 to 7% larger than all-electron PySCF's, by up to 0.6 eV, and some metals' were off by as large a share or more. A small shift whose initial- and final-state parts nearly cancel can be off by a larger one. A member with unlike atoms of an element gives the sort that its note names. Unless the quantity names an element, that atom can be of another element from one member to the next, as the one that binds comes first. Outside metals each face has its own zero, its vacuum level, so a change of binding energy between faces includes that of their potentials, and spectra wouldn't show it as it stands. Members can differ in their site and coverage, and their own records have the known errors."], "members": [{"member": "Zr(NMe2)4", "note": "1s of N in Zr(NMe2)4 (which has no bond to the surface), bonded to 2 C and Zr; its sort is unchecked against measurements", "r²SCAN": 403.46, "HSE06": 403.51, "PBEsol": 403.6}, {"member": "ZrCp(NMe2)3", "note": "1s of N in ZrCp(NMe2)3 (which has no bond to the surface), bonded to 2 C and Zr; its sort is unchecked against measurements", "r²SCAN": 403.46, "HSE06": 403.46, "PBEsol": 403.6}, {"member": "Zr(NEtMe)4", "note": "1s of N in Zr(NEtMe)4 (which has no bond to the surface), bonded to 2 C and Zr; its own record has a doubt; its sort is unchecked against measurements", "r²SCAN": 403.38, "HSE06": 403.44, "PBEsol": 403.53}], "agreement": {"margin": 0.1, "all methods": {"on_each_member's_sign": {"agree": 3, "disagree": 0}, "on_each_pair's_order": {"agree": 0, "disagree": 0, "too_close_to_tell": 3}}, "HSE06 against r²SCAN": {"on_each_member's_sign": {"agree": 3, "disagree": 0}, "on_each_pair's_order": {"agree": 0, "disagree": 0, "too_close_to_tell": 3}, "mean_difference": 0.0367, "mean_absolute_difference_as_percent_of_the_mean_size": 0.0, "mean_absolute_difference_in_changes_between_members_as_percent_of_their_mean_size": null}, "PBEsol against r²SCAN": {"on_each_member's_sign": {"agree": 3, "disagree": 0}, "on_each_pair's_order": {"agree": 0, "disagree": 0, "too_close_to_tell": 3}, "mean_difference": 0.143, "mean_absolute_difference_as_percent_of_the_mean_size": 0.0, "mean_absolute_difference_in_changes_between_members_as_percent_of_their_mean_size": null}}}, {"quantity": "C 1s binding energy from the clean face's vacuum level, in eV", "methods_and_checks": ["Plane-wave PAW DFT in VASP 6.6.1, as the difference of total energies with and without a core hole, corrected on a surface for the hole's periodic images. Each functional takes the same structure, which r²SCAN+rVV10 in our DFT code relaxed, mostly from a learned potential's proposal. Each element's binding energies are tied to one measured line, so the functionals' agreement on their size shows little, and it's their changes between members that test them. The runs have a frozen core, and on our test molecules r²SCAN's 2p shifts of Al, Si, P and S were on average 6 to 7% larger than all-electron PySCF's, by up to 0.6 eV, and some metals' were off by as large a share or more. A small shift whose initial- and final-state parts nearly cancel can be off by a larger one. A member with unlike atoms of an element gives the sort that its note names. Unless the quantity names an element, that atom can be of another element from one member to the next, as the one that binds comes first. Outside metals each face has its own zero, its vacuum level, so a change of binding energy between faces includes that of their potentials, and spectra wouldn't show it as it stands. Members can differ in their site and coverage, and their own records have the known errors."], "members": [{"member": "Zr(NMe2)4", "note": "1s of C in Zr(NMe2)4 (which has no bond to the surface), bonded to 3 H and N; its sort is unchecked against measurements", "r²SCAN": 291.15, "HSE06": 291.18, "PBEsol": 291.07}, {"member": "ZrCp(NMe2)3", "note": "1s of C in ZrCp(NMe2)3 (which has no bond to the surface), bonded to 3 H and N; its sort is unchecked against measurements", "r²SCAN": 291.33, "HSE06": 291.34, "PBEsol": 291.27}, {"member": "Zr(NEtMe)4", "note": "1s of C in Zr(NEtMe)4 (which has no bond to the surface), bonded to 2 H, N and C; its own record has a doubt; its sort is unchecked against measurements", "r²SCAN": 290.92, "HSE06": 290.96, "PBEsol": 290.87}], "agreement": {"margin": 0.1, "all methods": {"on_each_member's_sign": {"agree": 3, "disagree": 0}, "on_each_pair's_order": {"agree": 3, "disagree": 0}}, "HSE06 against r²SCAN": {"on_each_member's_sign": {"agree": 3, "disagree": 0}, "on_each_pair's_order": {"agree": 3, "disagree": 0}, "mean_difference": 0.0267, "mean_absolute_difference_as_percent_of_the_mean_size": 0.0, "mean_absolute_difference_in_changes_between_members_as_percent_of_their_mean_size": 7.3}, "PBEsol against r²SCAN": {"on_each_member's_sign": {"agree": 3, "disagree": 0}, "on_each_pair's_order": {"agree": 3, "disagree": 0}, "mean_difference": -0.0633, "mean_absolute_difference_as_percent_of_the_mean_size": 0.0, "mean_absolute_difference_in_changes_between_members_as_percent_of_their_mean_size": 7.3}}}]}